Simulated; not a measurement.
{"formula": "Mg5Rh4Bi", "space_group": "P4/mmm", "property": "relaxed structure and formation energy", "method": {"name": "r²SCAN", "program": "dft", "known_error": "On alloys and other crystals with few anions or none in our tests, it missed measured formation enthalpies by 0.05 eV per atom and volumes by 1.5% on average. Its competing phases and elements may have used any of our builds. Put on one zero, their energies agreed within 0.13 meV per atom in nine of ten, but about one magnetic run in fifty ended in another state."}, "notes": ["A learned potential took the relaxation's first steps, and DFT finished it. No distortion of lower symmetry was looked for, except any that an order of spins or orbitals brings, so the crystal may be unstable against one.", "The values with spin–orbit coupling rest on a further run, with no atom moved. All the others leave it out.", "The hull is built from a list of measured and predicted phases of these elements, in the same method. Most of those were relaxed by a learned potential and then loosely by DFT, which in a few left the potential's cell as it was.", "In our tests the cohesive energies of 22 transition metals missed by 0.4 eV per atom on average, and a compound carries its elements' errors in proportion.", "Without spin–orbit coupling, which lowers free atoms of Tl, Pb, Bi and Po, the cohesive energy is too high.", "The states at the Fermi level are averaged over about 0.1 eV.", "A label such as Mg1 counts that element's sites, in the structure's order.", "The formation energy is relative to hcp Mg, fcc Rh and rhombohedral Bi.", "Our list of phases has no other structure of this formula, so none was compared."], "structure": {"cell": {"a": 3.183, "c": 16.699}, "sites": [["Mg", "1a", 0, 0, 0], ["Mg", "2g", 0, 0, 0.1785], ["Mg", "2g", 0, 0, 0.3536], ["Rh", "2h", 0.5, 0.5, 0.0891], ["Rh", "2h", 0.5, 0.5, 0.2708], ["Bi", "1d", 0.5, 0.5, 0.5]], "relaxed_in": "r²SCAN", "before_relaxation": {"source": "a calculated one from the Alexandria database", "space_group": "P4/mmm", "cell": {"a": 3.212, "c": 16.811}, "sites": [["Mg", "1a", 0, 0, 0], ["Mg", "2g", 0, 0, 0.1788], ["Mg", "2g", 0, 0, 0.3543], ["Rh", "2h", 0.5, 0.5, 0.0896], ["Rh", "2h", 0.5, 0.5, 0.2719], ["Bi", "1d", 0.5, 0.5, 0.5]]}}, "values": {"formation_energy_eV_per_atom": -0.394, "energy_above_hull_meV_per_atom": 61, "cohesive_energy_eV_per_atom": 3.65, "band_gap_eV": 0.0, "states_at_fermi_level_per_eV_per_atom": 0.39, "unenhanced_sommerfeld_coefficient_mJ_per_K2_per_mol_of_atoms": 0.92, "density_g_per_cm3": 7.29, "volume_Å3_per_atom": 16.92, "magnetic_order": "none", "formation_energy_with_spin_orbit_eV_per_atom": -0.385, "band_gap_with_spin_orbit_eV": 0.0, "states_at_fermi_level_with_spin_orbit_per_eV_per_atom": 0.46, "dimensions_of_bonding": 3, "is_polar": false, "nearest_neighbours_Å": {"Mg–Rh": 2.64, "Bi–Bi": 3.18}, "neighbours": {"Mg1": "8 Rh at 2.70 Å and 2 Mg at 2.98 Å", "Mg2": "8 Rh (4 at 2.70 and 4 at 2.73 Å) and 6 Mg (1 at 2.92, 1 at 2.98 and 4 at 3.18 Å)", "Mg3": "4 Rh at 2.64 Å, 5 Mg (1 at 2.92 and 4 at 3.18 Å) and 4 Bi at 3.32 Å", "Rh1": "8 Mg at 2.70 Å and 6 Rh (1 at 2.97, 1 at 3.03 and 4 at 3.18 Å)", "Rh2": "8 Mg (4 at 2.64 and 4 at 2.73 Å) and 1 Rh at 3.03 Å", "Bi": "4 Bi at 3.18 Å and 8 Mg at 3.32 Å"}, "shortest_distances_of_other_pairs_Å": {"Rh–Bi": 3.83}, "lowest_mixture_of_other_formulas": [{"formula": "Mg5Rh6Bi", "space_group": "Cmmm", "share_of_atoms": 0.635, "formation_energy_eV_per_atom": -0.489, "structure_is_from": "Alexandria"}, {"formula": "Mg2Rh", "space_group": "I4/mmm", "share_of_atoms": 0.247, "formation_energy_eV_per_atom": -0.429, "structure_is_from": "the Materials Project"}, {"formula": "Mg3Bi2", "space_group": "Ia-3", "share_of_atoms": 0.118, "formation_energy_eV_per_atom": -0.324, "structure_is_from": "the Materials Project"}], "energy_above_that_mixture_meV_per_atom": 61}, "notes_on_the_results": {"notes": ["No lower state came from starting with parallel spins. The first, coarse run had moments, which died in the relaxation."]}, "run_times": {"relaxation_and_ground_state": ["The learned potential PET-MAD, first guess at the structure, which DFT may not use (10 atoms): 13 s on 4 vCPUs (AMD EPYC).", "r²SCAN single point, 4 runs (10 atoms): from 10 s (196 k-points, light settings) to 15 s (196 k-points, spin-polarised, light settings) on 4 vCPUs (AMD EPYC), summing to 51 s.", "r²SCAN relaxation, 3 runs (10 atoms): from 11 s (484 k-points, 5 steps) to 26 s (288 k-points, spin-polarised, 11 steps) on 16 vCPUs (AMD EPYC), summing to 57 s.", "r²SCAN single point with band energies (10 atoms, 288 k-points, bands at 162 k-points): 10 s on 16 vCPUs (AMD EPYC).", "r²SCAN single point with density of states (10 atoms, 100 k-points, 800-point k-mesh for the density of states): 15 s on 4 vCPUs (AMD EPYC).", "r²SCAN+SOC single point with density of states (10 atoms, 100 k-points, 800-point k-mesh for the density of states): 12 s on 16 vCPUs (AMD EPYC).", "Together these used 26 vCPU-minutes."]}}